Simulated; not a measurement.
{"formula": "ScWMn4", "space_group": "F-43m", "property": "optical response and colour of a metal", "method": {"name": "r²SCAN", "program": "dft", "known_error": "In our tests on 21 metals, its reflectance near 633 nm missed the measured one by 4 percentage points in the median, but by 19 to 28 in copper, TiN and AuAl₂, and in an earlier test by 38 in VN."}, "notes": ["The spectrum is that of independent particles, without local fields or spin–orbit coupling. The free electrons' damping isn't calculated, but taken as 0.1 eV. The transitions between bands are smeared by 0.1 eV, and their lifetimes, which would smooth peaks and dips, are left out.", "A reflectance is a flat surface's at normal incidence, and the colour is that of its mirror reflection in daylight. They and ε are means over polarisations. The film is free-standing and has that mean ε, and the sunlight is AM1.5G. The sphere is far smaller than the wavelength, and a value for a range is a mean over photon energy.", "These are the figures of the magnetic order that is given, and can change much with that order. The plasma energy and colour can be far off if the moments are false. Its magnetic order, with its orbitals, has less symmetry than the structure, and so adds to any difference between polarisations. Domains, or warmth, would average that part out.", "The lowest plasmon is taken as the first energy at which ε₁ rises through zero with an ε₂ under 2, or under 5 if that zero is sharp. The strongest peak of energy loss can lie far higher. Over 8 eV ε₁ often grazes zero, so the plasmon can be many eV wide, and another zero could have counted. Its energy hasn't been tested against measurement.", "The remaining notes are on the crystal's structure and ground state.", "r²SCAN can give a metal moments that are too large, or that the real one lacks, and can choose the wrong order.", "r²SCAN's large moments on Mn made several metals' volumes over 5% too large in our tests."], "caution": "The crystal's structure or ground state is in some doubt; see the notes after the results.", "structure": {"cell": {"a": 7.075}, "sites": [["Sc", "4a", 0, 0, 0], ["W", "4c", 0.25, 0.25, 0.25], ["Mn", "16e", 0.6247, 0.6247, 0.6247]], "relaxed_in": "r²SCAN", "starting_structure": "a calculated one from the Alexandria database"}, "values": {"unscreened_plasma_energy_of_free_electrons_eV": 1.88, "lowest_plasmon_eV": 16.47, "interband_onset_eV": null, "reflectance_percent": {"450 nm": 53, "550 nm": 55, "633 nm": 56, "650 nm": 55}, "permittivity_at_633_nm": {"ε1": 4.8, "ε2": 26}, "interband_ε2": {"0.5 eV": 63, "0.75 eV": 45, "1 eV": 40, "1.25 eV": 33, "1.5 eV": 31, "2 eV": 26, "3 eV": 18, "5 eV": 10}, "colour_CIELAB": {"L*": 79, "a*": 0, "b*": 2, "C*": 2}, "sunlight_absorbed_by_an_opaque_piece_percent": 43, "daylight_through_a_10_nm_film_percent": 18, "width_of_hyperbolic_range_eV": null, "absorption_of_a_small_sphere_in_water_um2_per_um3": {"400 to 700 nm": 12, "700 to 1350 nm": 4.0}, "mean_interband_ε2_from_800_to_2500_nm": 40}, "ground_state": {"method": "r²SCAN", "program": "dft", "energy_above_hull_meV_per_atom": 162, "magnetic_order": "antiferromagnetic"}, "notes_on_the_results": {"notes": ["The free electrons' plasma energy is 1.88 eV (2.0 along a, 1.8 along c and 1.8 along b). The mean ε₁ first rises through zero at 2.59 eV, but with an ε₂ of 20 that is too damped to count as a plasmon. The lowest zero that is sharp, or has little loss, is the plasmon at 16.47 eV.", "The mean ε₂ of the transitions between bands is already over 1 at 0.3 eV, the lowest energy that is looked at, so no onset is given. A clear window, in which it stays under 1 just above the plasmon, is looked for only where the plasmon lies under 5 eV.", "At 633 nm, by axis, ε is −0.64 + 27i along c, 4.3 + 25i along b and 11 + 26i along a. Depending on the polarisation, the reflectance runs from 53 to 59%, a contrast of 6 points.", "The absorption of a small sphere of it in water has no strong, clear peak between 0.5 and 5 eV, but rises to 52 μm² per μm³ by 5 eV. The sphere's plasmon needs ε₁ near −3.5 and a small ε₂.", "From 1.91 eV to 2.87 eV, ε₁ is negative for one polarisation and positive for another, and that is the widest of several such stretches. But to count as hyperbolic it has to be larger in size than ε₂ in both, and no such range is 0.05 eV wide. Within that stretch it comes nearest at 2.24 eV, where ε is −2.6 + 21i along c and 4.1 + 22i along b.", "The order of its spins splits polarisations that the structure makes alike, so its contrast between polarisations and any hyperbolic range may owe something to that order, and aren't given as values.", "The remaining notes are on the crystal's structure and ground state.", "In its magnetic order, a distortion strains the crystal by up to 1.6% and shifts atoms by up to 0.04 Å, which is averaged out in the structure that is given."]}, "run_times": {"this_property": ["r²SCAN single point with independent-particle optics (12 atoms, 500 k-points, 201 bands, k·p interpolation between the k-points, spin-polarised): 3.0 min on 16 vCPUs (AMD EPYC)."]}}